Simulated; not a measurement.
{"material": "amorphous In₇₁Hf₂₉ oxide", "family": "amorphous oxide semiconductors", "design": {"base": "In", "second": "Hf", "second_percent": 29, "third": null, "third_percent": 0, "fourth": null, "fourth_percent": 0}, "nominal_atomic_percent": {"Hf": 10.96, "In": 26.84, "O": 62.19}, "method": "One cell of this glass, which learned potentials quenched from the melt and DFT then relaxed. One cell's values scatter about the glass's. Springs kept the hot anions from pairing. So fast a quench leaves more disorder than a real glass has, and the composition may really crystallise or unmix. VASP then calculated the cells in r²SCAN+rVV10 at one k-point, without spin. A cell counts as relaxed if no force is over 0.15 eV/Å. A learned potential proposes how the ions follow a strain or a field, and directions in which it slides are pinned. That can leave one cell's modulus a fifth too high. The moduli are Voigt's averages, an upper bound. Neighbours are counted within 1.32 times the cation's usual distance to its three nearest anions, and their means are over the cations. The mean bond length averages each kind of bond's median. The formation energy is from the elements' crystals and molecules, whose runs had their own cutoff and k-meshes, with no correction. The electrons' responses are plain r²SCAN's. ε∞ is from our DFT code, by perturbation theory on a 3×3×3 mesh, with the cells as VASP had relaxed them. The ions' part of κ is VASP's, with Born charges from a finite field at one k-point. The spectrum is VASP's, of independent electrons on a 3×3×3 mesh, with the empty bands raised by HSE06's shift. Tauc's line is fitted where α is 30,000 to 200,000 per cm, and no gap is given where it ends well below the cells' lowest transitions. The index is at 633 nm, from our DFT code's ε∞, with that spectrum's dispersion.", "check_against_measurements": {"summary": "Against measurements on dense films and bulk glasses of oxides and oxynitrides, this method's mean error, and its root-mean-square error in a change, were: density 1% low and 5% (45 cases); Young's modulus 18% low and 21% (29 cases); index 1% high and 3% (34 cases); dielectric constant κ 3% low and 37% (76 cases); Tauc gap 13% low and 23% (31 cases, and 1 with no value). Over amorphous materials of all sorts, they were 1% high and 2% for 50 bond lengths, and 1% high and 13% for 53 coordination numbers. No formation energy or thermal conductivity was compared. Those cases had ε∞ from VASP's finite field at one k-point, so the index and κ with our DFT code's ε∞ haven't been compared with measurements.", "properties": {"density": {"bar": "met", "least_change_taken_as_resolved": "12%"}, "Young's modulus": {"bar": "missed, with an error in a change of 21% (23% among films), against a bar of 11% and 64% for predicting no change", "least_change_taken_as_resolved": "26%"}, "refractive index": {"bar": "missed, with an error in a change of 4.1% among films, against a bar of 3.5% and 19% for predicting no change", "least_change_taken_as_resolved": "7%"}, "dielectric constant κ": {"bar": "missed, with an error in a change of 37% (45% among films), against a bar of 15% and 90% for predicting no change", "least_change_taken_as_resolved": "57%"}, "mean bond length": {"bar": "missed, with an error in a change of 2.7% among films, against a bar of 2% and 22% for predicting no change", "least_change_taken_as_resolved": "4%"}, "mean coordination number": {"bar": "missed, with an error in a change of 13% (15% among films), against a bar of 10% and 69% for predicting no change", "least_change_taken_as_resolved": "17%"}}}, "atoms_in_the_cell": {"Hf": 11, "In": 28, "O": 64}, "density_g_per_cm3": 7.73, "youngs_modulus_gpa": 122.651, "mean_coordination": 5.872, "mean_bond_length_angstrom": 2.146, "formation_energy_ev_per_atom": -2.396, "static_dielectric_constant": 17.006, "refractive_index": 2.134, "bulk_modulus_gpa": 126.971, "shear_modulus_gpa": 45.799, "electronic_dielectric_constant": 4.373, "hse06_gap_between_levels_at_gamma_ev": 3.048, "failures": [], "structure_from_the_learned_potential": {"cubic_cell_side_angstrom": 11.008, "positions_angstrom": {"Hf": [[1.227, 2.002, 3.043], [5.064, 4.839, 1.315], [10.864, 7.298, 0.162], [3.3, 3.109, 6.041], [4.607, 7.981, 7.627], [3.399, 6.538, 5.01], [3.071, 2.478, 0.072], [4.875, 1.749, 2.72], [10.829, 2.409, 0.291], [10.868, 6.858, 3.373], [8.81, 7.376, 8.594]], "In": [[4.134, 8.01, 2.166], [8.562, 5.377, 5.925], [0.503, 0.707, 5.906], [3.266, 6.351, 10.087], [10.563, 10.156, 3.217], [6.366, 1.654, 10.72], [1.354, 10.344, 0.24], [6.145, 3.802, 4.807], [9.036, 10.156, 0.435], [6.567, 7.51, 10.631], [8.393, 4.596, 10.541], [8.538, 1.963, 2.597], [8.721, 2.657, 7.897], [10.564, 10.651, 8.628], [3.756, 0.644, 7.953], [6.918, 7.914, 4.968], [4.279, 10.128, 10.642], [7.15, 10.421, 8.508], [5.758, 4.294, 8.358], [2.119, 4.924, 2.357], [0.371, 4.127, 5.389], [10.022, 8.634, 5.976], [7.838, 6.465, 2.62], [1.4, 8.044, 8.125], [3.361, 10.295, 4.872], [6.504, 10.038, 2.608], [7.901, 0.522, 5.393], [0.458, 4.498, 8.707]], "O": [[4.204, 9.883, 6.811], [1.132, 6.709, 1.632], [3.346, 8.428, 9.222], [6.691, 1.199, 1.864], [5.07, 3.397, 10.86], [8.117, 7.293, 6.628], [0.408, 8.909, 9.828], [10.598, 0.436, 10.55], [10.006, 5.318, 4.395], [7.933, 0.348, 10.203], [2.952, 9.219, 0.948], [10.831, 9.203, 1.326], [9.926, 4.278, 7.072], [7.131, 5.634, 4.379], [4.574, 10.82, 3.241], [8.926, 3.093, 0.939], [6.763, 9.974, 4.779], [8.683, 8.265, 10.536], [10.442, 1.183, 2.205], [1.54, 5.904, 4.249], [8.966, 9.435, 7.969], [5.984, 9.33, 0.608], [4.643, 6.026, 8.565], [0.712, 9.814, 7.058], [10.835, 2.239, 4.617], [1.703, 4.044, 7.019], [7.463, 1.051, 7.284], [1.622, 1.287, 1.049], [10.556, 7.208, 7.455], [6.232, 7.907, 2.884], [3.366, 8.344, 4.058], [4.45, 1.028, 0.699], [8.938, 7.777, 4.038], [4.748, 6.827, 0.457], [1.396, 3.092, 10.105], [0.377, 8.51, 4.322], [6.34, 8.484, 8.67], [2.118, 3.323, 4.342], [1.3, 6.322, 9.593], [3.1, 4.708, 0.448], [4.298, 2.768, 7.817], [0.56, 3.593, 1.873], [7.375, 5.998, 9.197], [9.758, 10.598, 5.157], [2.753, 7.264, 6.754], [2.685, 0.44, 9.764], [5.858, 3.636, 2.674], [5.385, 0.277, 9.233], [8.55, 10.423, 2.423], [7.77, 2.33, 4.437], [4.318, 4.774, 5.558], [1.511, 0.103, 3.93], [3.983, 5.881, 2.864], [9.644, 6.594, 1.668], [7.114, 4.021, 6.732], [4.724, 2.183, 4.744], [5.183, 7.31, 5.851], [6.988, 5.616, 0.885], [10.398, 1.377, 7.544], [3.242, 2.826, 2.138], [9.925, 3.338, 9.63], [9.884, 6.045, 9.874], [7.221, 3.153, 9.394], [2.601, 1.068, 6.233]]}}, "structure_relaxed_by_dft": {"cubic_cell_side_angstrom": 11.004, "positions_angstrom": {"Hf": [[1.228, 2.0, 3.033], [5.07, 4.838, 1.321], [10.861, 7.297, 0.153], [3.282, 3.097, 6.051], [4.622, 7.972, 7.628], [3.398, 6.526, 5.015], [3.067, 2.477, 0.057], [4.874, 1.739, 2.714], [10.814, 2.409, 0.276], [10.866, 6.861, 3.369], [8.787, 7.383, 8.574]], "In": [[4.117, 8.007, 2.174], [8.547, 5.364, 5.913], [0.498, 0.714, 5.901], [3.261, 6.351, 10.099], [10.563, 10.155, 3.213], [6.383, 1.658, 10.722], [1.354, 10.34, 0.243], [6.132, 3.791, 4.811], [9.026, 10.157, 0.439], [6.572, 7.516, 10.641], [8.386, 4.602, 10.538], [8.544, 1.988, 2.612], [8.722, 2.659, 7.898], [10.557, 10.648, 8.628], [3.749, 0.633, 7.953], [6.909, 7.904, 4.962], [4.287, 10.122, 10.634], [7.143, 10.425, 8.494], [5.753, 4.287, 8.367], [2.112, 4.919, 2.357], [0.359, 4.128, 5.379], [10.022, 8.637, 5.969], [7.846, 6.455, 2.62], [1.405, 8.049, 8.123], [3.359, 10.288, 4.87], [6.509, 10.031, 2.611], [7.902, 0.523, 5.389], [0.452, 4.524, 8.7]], "O": [[4.209, 9.869, 6.813], [1.146, 6.713, 1.633], [3.367, 8.433, 9.226], [6.705, 1.193, 1.877], [5.075, 3.399, 10.859], [8.102, 7.278, 6.622], [0.407, 8.909, 9.82], [10.597, 0.44, 10.551], [9.986, 5.312, 4.37], [7.942, 0.353, 10.186], [2.954, 9.221, 0.954], [10.826, 9.184, 1.323], [9.922, 4.279, 7.063], [7.118, 5.62, 4.365], [4.572, 10.8, 3.231], [8.92, 3.099, 0.937], [6.756, 9.967, 4.789], [8.692, 8.256, 10.535], [10.434, 1.184, 2.185], [1.53, 5.903, 4.255], [8.96, 9.434, 7.956], [6.004, 9.342, 0.6], [4.629, 6.017, 8.565], [0.72, 9.819, 7.053], [10.81, 2.238, 4.598], [1.699, 4.057, 7.015], [7.468, 1.06, 7.279], [1.625, 1.292, 1.04], [10.552, 7.212, 7.454], [6.228, 7.899, 2.878], [3.365, 8.338, 4.072], [4.457, 1.032, 0.692], [8.947, 7.77, 4.033], [4.75, 6.827, 0.467], [1.39, 3.103, 10.095], [0.389, 8.515, 4.318], [6.365, 8.468, 8.66], [2.106, 3.313, 4.348], [1.296, 6.336, 9.608], [3.106, 4.697, 0.453], [4.284, 2.764, 7.826], [0.555, 3.59, 1.87], [7.358, 5.998, 9.201], [9.757, 10.597, 5.154], [2.757, 7.257, 6.762], [2.676, 0.452, 9.763], [5.853, 3.62, 2.671], [5.386, 0.284, 9.226], [8.554, 10.397, 2.432], [7.758, 2.342, 4.449], [4.307, 4.758, 5.557], [1.514, 0.107, 3.915], [3.981, 5.874, 2.875], [9.648, 6.569, 1.659], [7.1, 4.015, 6.734], [4.706, 2.168, 4.74], [5.183, 7.282, 5.851], [6.982, 5.611, 0.895], [10.398, 1.385, 7.547], [3.234, 2.811, 2.142], [9.922, 3.343, 9.624], [9.878, 6.049, 9.848], [7.224, 3.15, 9.392], [2.595, 1.067, 6.232]]}}, "run_times": ["r²SCAN response to a field in our DFT code, 4 runs (98 to 103 atoms): 32 to 38 s each on one H100."]}